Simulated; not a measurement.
{"formula": "K2SiH2F4", "space_group": "C2/m", "property": "relaxed structure and formation energy", "method": {"name": "r²SCAN", "program": "dft", "known_error": "On oxides and halides in our tests, it missed measured formation enthalpies by 0.07 eV per atom and volumes by 1% on average. Its competing phases and elements may have used any of our builds. Put on one zero, their energies agreed within 0.13 meV per atom in nine of ten, but about one magnetic run in fifty ended in another state."}, "notes": ["A learned potential took the relaxation's first steps, and DFT finished it. No distortion of lower symmetry was looked for, except any that an order of spins or orbitals brings, so the crystal may be unstable against one.", "The hull is built from a list of measured and predicted phases of these elements, in the same method. Most of those were relaxed by a learned potential and then loosely by DFT, which in a few left the potential's cell as it was.", "The formation energy leaves out zero-point energy, which matters with so much hydrogen.", "The formation energy is relative to bcc K, diamond Si, H₂ molecules and F₂ molecules.", "Our list of phases has no other structure of this formula, so none was compared.", "The gap in r²SCAN is typically 20 to 30% too narrow, by our tests."], "structure": {"cell": {"a": 9.462, "b": 5.528, "c": 4.517, "beta": 92.8}, "sites": [["K", "4i", 0.3432, 0, 0.2884], ["Si", "2a", 0, 0, 0], ["H", "4i", 0.1202, 0, 0.7906], ["F", "8j", 0.0878, 0.2263, 0.2097]], "relaxed_in": "r²SCAN", "before_relaxation": {"source": "a calculated one from the Alexandria database", "space_group": "C2/m", "cell": {"a": 9.689, "b": 5.657, "c": 4.609, "beta": 93.51}, "sites": [["K", "4i", 0.3444, 0, 0.2859], ["Si", "2a", 0, 0, 0], ["H", "4i", 0.1131, 0, 0.7877], ["F", "8j", 0.0913, 0.2255, 0.2057]]}}, "values": {"formation_energy_eV_per_atom": -2.366, "energy_above_hull_meV_per_atom": 0, "cohesive_energy_eV_per_atom": 3.98, "band_gap_eV": 7.21, "gap_is_direct": true, "least_direct_gap_eV": 7.21, "density_g_per_cm3": 2.59, "volume_Å3_per_atom": 13.11, "magnetic_order": "none", "dimensions_of_bonding": 3, "is_polar": false, "nearest_neighbours_Å": {"Si–H": 1.51, "Si–F": 1.75, "K–F": 2.73}, "neighbours": {"K": "8 F at 2.73 to 2.81 Å and 4 H (2 at 2.81, 1 at 3.01 and 1 at 3.17 Å) [distorted KF₈H₄ anticuboctahedron]", "Si": "2 H at 1.51 Å (180° apart) and 4 F at 1.75 Å [SiH₂F₄ octahedron]", "H": "1 Si at 1.51 Å and 4 K (2 at 2.81, 1 at 3.01 and 1 at 3.17 Å)", "F": "1 Si at 1.75 Å and 4 K at 2.73 to 2.81 Å"}, "shortest_distances_of_other_pairs_Å": {"K–Si": 3.42, "K–K": 3.45}, "lowest_mixture_of_other_formulas": [{"formula": "K2SiF6", "space_group": "P6_3mc", "share_of_atoms": 0.667, "formation_energy_eV_per_atom": -3.418, "structure_is_from": "the Materials Project"}, {"formula": "K2SiH6", "space_group": "Fm-3m", "share_of_atoms": 0.333, "formation_energy_eV_per_atom": -0.252, "structure_is_from": "Alexandria"}], "energy_above_that_mixture_meV_per_atom": -3}, "notes_on_the_results": {"notes": ["No moments survive from a start with parallel spins.", "The band gap is direct, at the zone-boundary point k = (1, 0, −0.5). Here k is in the reciprocal axes of the conventional cell."]}, "run_times": {"relaxation_and_ground_state": ["The learned potential PET-MAD, first guess at the structure, which DFT may not use (9 atoms): 12 s on 4 vCPUs (Intel Xeon).", "r²SCAN single point, 2 runs (9 atoms): 10 s (80 k-points, spin-polarised) and 15 s (320 k-points) on 4 vCPUs (Intel Xeon).", "r²SCAN relaxation (9 atoms, 80 k-points, 5 steps): 10 s on 4 vCPUs (Intel Xeon).", "r²SCAN single point with band energies, 2 runs (9 atoms, 80 k-points): 7 s (bands at 33 k-points) and 14 s (bands at 156 k-points) on 4 vCPUs (Intel Xeon).", "Together these used 4.5 vCPU-minutes."]}}